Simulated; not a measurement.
{"formula": "CeAsO4", "space_group": "I4_1/amd", "property": "relaxed structure and formation energy", "method": {"name": "r²SCAN+U (U = 1 eV on Ce)", "program": "dft", "known_error": "On oxides and halides of Ce and uranium in our tests, it missed measured formation enthalpies by 0.04 eV per atom on average."}, "notes": ["A learned potential took the relaxation's first steps, and DFT finished it. No distortion of lower symmetry was looked for, except any that an order of spins or orbitals brings, so the crystal may be unstable against one.", "The hull is built from a list of measured and predicted phases of these elements, in the same method. Most of those were relaxed by a learned potential and then loosely by DFT, which in a few left the potential's cell as it was.", "The energies of the metals with a U, and of O₂, F₂ and Cl₂, each have a shift that is fitted to measured formation enthalpies.", "The formation energy is relative to Ce's fitted energy, black As (not its usual form) and O₂'s fitted energy.", "The electrons with a U may settle in several states, and this is the lowest that a search found in this cell. The moment on Ce is the spin alone, without the orbital moment, which opposes the spin and is usually larger.", "In our tests on UO₂, CeO₂ and CeF₃, the gap in r²SCAN+U was about 1 to 3 eV too narrow (against the measured gaps in Chen and Kaltsoyannis, J. Phys. Chem. C 126, 11426, 2022; Lukens et al., Chemical Science, 2023; and Itoh et al., Journal of Luminescence, 2009).", "r²SCAN+U can choose the wrong magnetic order, or give one to a crystal that really has none."], "caution": "Some of these results are doubtful; see the notes after them.", "values": {"formation_energy_eV_per_atom": -2.675, "energy_above_hull_meV_per_atom": 8, "band_gap_eV": 1.86, "gap_is_direct": false, "least_direct_gap_eV": 1.87, "density_g_per_cm3": 5.26, "volume_Å3_per_atom": 14.67, "magnetic_order": "antiferromagnetic", "kind_of_order_is_decided_in_this_method": false, "net_moment_μB_per_formula_unit": 0.0, "dimensions_of_bonding": 3, "is_polar": false, "nearest_neighbours_Å": {"As–O": 1.69, "Ce–O": 2.43}, "neighbours": {"Ce": "8 O (4 at 2.43 and 4 at 2.55 Å) [distorted CeO₈ triangular dodecahedron]", "As": "4 O at 1.69 Å [AsO₄ tetrahedron, angles 101 to 114°]", "O": "1 As at 1.69 Å and 2 Ce at 2.43 and 2.55 Å"}, "lowest_mixture_of_other_formulas": [{"formula": "Ce2O(AsO4)2", "space_group": "Cmce", "share_of_atoms": 0.542, "formation_energy_eV_per_atom": -2.506, "structure_is_by_analogy": true}, {"formula": "CeO2", "space_group": "Fm-3m", "share_of_atoms": 0.25, "formation_energy_eV_per_atom": -3.768, "structure_is_from": "the Materials Project"}, {"formula": "As2O3", "space_group": "P2_1/c", "share_of_atoms": 0.208, "formation_energy_eV_per_atom": -1.354, "structure_is_from": "the Materials Project"}], "energy_above_that_mixture_meV_per_atom": -93}, "measured": ["Measured on CeAsO4 (P21/c): volume 13.64 Å³/atom (293 K, diffraction)."], "structure": {"origin_choice": 2, "cell": {"a": 7.34, "c": 6.538}, "sites": [["Ce", "4a", 0, 0.75, 0.125], ["As", "4b", 0, 0.25, 0.375], ["O", "16h", 0, 0.0723, 0.2105]], "relaxed_in": "r²SCAN+U (U = 1 eV on Ce)", "before_relaxation": {"source": "a calculated one from the Open Quantum Materials Database", "space_group": "I4_1/amd", "origin_choice": 2, "cell": {"a": 7.363, "c": 6.557}, "sites": [["Ce", "4a", 0, 0.75, 0.125], ["As", "4b", 0, 0.25, 0.375], ["O", "16h", 0, 0.0711, 0.2078]]}}, "notes_on_the_results": {"notes": ["The lowest orders that were compared lie within 1 meV per magnetic atom of each other, so in this method the crystal would order only below about 10 K, if at all, unless other pairs of spins couple more strongly.", "Through its 8 O, Ce shares edges with 4 Ce and 2 As, and corners with 4 As. Through its 4 O, As shares edges with 2 Ce, and corners with 4 Ce.", "The crystal lies 8 meV per atom above another structure of this formula, a measured one (COD 2201251) in space group P2_1/c. That structure has a formation energy of −2.683 eV per atom and 13.6 Å³ per atom, and is listed with 24 atoms in its primitive cell. On its own mesh of k-points, that structure's gap is 1.9 eV in r²SCAN+U (a full calculation may find another magnetic order, and a gap that differs by about 1 eV).", "The relaxed crystal is itself among the listed phases, one built by analogy with a form of NdAsO₄.", "The magnetic order is undecided, since the lowest states are too close to rank with confidence.", "The gap depends on the order: in r²SCAN+U and on the same k-points, another state, with a net moment of 1.0 μB per formula unit, has a gap that is 0.12 eV narrower.", "Occupations of the f shells' natural orbitals, out of 1 for each spin, with U = 1 eV on Ce: Ce, majority 1.00, 0.02 × 3, 0.01 × 3 and minority 0.02 × 3, 0.01 × 4.", "The band gap is indirect, from the zone-boundary point k = (1, 0, 0) to Γ. The least direct gap lies at Γ. Here k is in the reciprocal axes of the conventional cell."]}, "run_times": {"relaxation_and_ground_state": ["The learned potential PET-MAD, first guess at the structure, which DFT may not use (12 atoms): 8 s on 4 vCPUs (AMD EPYC).", "r²SCAN+U single point, 13 runs: from 12 s (12 atoms, 32 k-points, light settings) to 1.7 min (12 atoms, 6×6×6 k-mesh, spin-polarised) on 4 vCPUs (Intel Xeon), summing to 9.8 min.", "r²SCAN+U search for the lowest filling of the orbitals, 2 runs (12 atoms, 3×3×3 k-mesh, spin-polarised, light settings): 21 s to 2.8 min each on 4 vCPUs (Intel Xeon).", "r²SCAN+U relaxation (12 atoms, 4×4×4 k-mesh, spin-polarised, 7 steps): 68 s on 4 vCPUs (Intel Xeon).", "r²SCAN+U single point with band energies (12 atoms, 6×6×6 k-mesh, bands at 60 k-points, spin-polarised): 28 s on 16 vCPUs (Intel Xeon).", "r²SCAN+U single point with band energies (12 atoms, 6×6×6 k-mesh, bands at 15 k-points, spin-polarised): 1.7 min on 4 vCPUs (Intel Xeon).", "Together these used 71 vCPU-minutes."]}}